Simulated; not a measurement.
{"material": "amorphous Si₈₁Mg₁₉ oxynitride with 18% N", "family": "silicate, aluminate and oxynitride glasses", "design": {"Al": 0, "Mg": 19, "Sr": 0, "La": 0, "Y": 0, "Sc": 0, "Ta": 0, "Ti": 0, "nitrogen": 18}, "nominal_atomic_percent": {"Si": 30.45, "Mg": 7.14, "O": 51.18, "N": 11.23}, "method": "A learned potential (a NEP fitted to r²SCAN) cooled 16 melts of about 401 atoms from 4140 K at 7 K/ps in LAMMPS. Anions were kept from pairing in the melts, and any percentage of N in the name is of the anions. The densities and neighbours are the potential's, at 300 K, over the 16 that stayed amorphous. The mean coordination counts the anions around a cation, which lie within 2.7 Å of Mg and 2.1 Å of Si, or 0.1 Å more for nitrogen. The neighbours are counted in the same way. The rest are means over small cells, which the potential quenched faster. r²SCAN in the DFT code relaxed the atoms without spin, in a cell whose volume the potential had set, and HSE06 was run on the result. A gap lies between a cell's highest filled and lowest empty levels at Γ, so tail and defect states count. The formation energy is from the elements' crystals and O₂ and N₂ molecules, with no correction. The quench is many orders of magnitude faster than any real melt's, and the glass has no hydrogen or pores, so a deposited film may be denser or lighter. This composition may crystallise, unmix or lose nitrogen when it is really melted.", "check_against_measurements": {"summary": "This method's density was compared with 56 measurements on bulk silicate, aluminate and oxynitride glasses, of which 23 were new after the potential's last refit. It was 4% low on average and 11% low at worst, in the only glass with Ta, and a change between two glasses was off by 3.7% (root mean square). Only one glass had Ti, and every one with nitrogen also had Mg, Sr, Sc, Y or La. The number density is the same quantity over the known mean mass, so it has the same errors. No deposited film was compared, and nor was any gap, formation energy or coordination number.", "properties": {"density": {"bar": "met", "least_change_taken_as_resolved": "8%"}, "number density": {"bar": "met", "least_change_taken_as_resolved": "8%"}}}, "density_g_per_cm3": {"mean": 2.523, "standard_error": 0.011}, "atoms_per_nm3": {"mean": 75.793, "standard_error": 0.324}, "mean_coordination": {"mean": 4.126, "standard_error": 0.009}, "formation_energy_ev_per_atom": {"mean": -2.523, "standard_error": 0.013}, "r2scan_gap_ev": {"mean": 3.905, "standard_error": 0.122}, "hse06_gap_ev": {"mean": 4.857, "standard_error": 0.128}, "each_glass_density_g_per_cm3": [2.604, 2.5, 2.452, 2.548, 2.531, 2.594, 2.549, 2.499, 2.517, 2.538, 2.531, 2.514, 2.503, 2.454, 2.558, 2.48], "neighbours": {"Mg": {"O": {"number": 3.825, "distance_angstrom": 2.112}, "N": {"number": 0.823, "distance_angstrom": 2.161}}, "Si": {"O": {"number": 3.049, "distance_angstrom": 1.637}, "N": {"number": 0.954, "distance_angstrom": 1.723}}}, "small_cells": {"asked": 6, "relaxed": 6, "with_hse06": 6, "whose_relaxation_ended_early": 0, "with_crystalline_order": 0}, "run_times": ["a learned potential's quench at 7 K/ps in LAMMPS, 4 melts to a run, 4 runs (397 to 404 atoms): 4,763 to 5,815 s each on 4 vCPUs (AMD EPYC).", "a learned potential's quench of 6 small cells in LAMMPS (77 atoms): 238 s on 4 vCPUs (AMD EPYC).", "r²SCAN relaxation, 6 runs (77 to 83 atoms): 16 to 68 s each on 16 vCPUs (AMD EPYC, Intel Xeon).", "r²SCAN single point, 6 runs (77 to 83 atoms): 7 to 10 s each on 16 vCPUs (AMD EPYC).", "HSE06 single point, 6 runs (77 to 83 atoms): 14 to 21 s each on 16 vCPUs (AMD EPYC)."]}